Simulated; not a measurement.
{"formula": "LuAlO3", "space_group": "I4/mcm", "property": "Seebeck coefficient against doping and temperature", "of": {"carriers": "holes"}, "method": {"name": "Boltzmann equation at a constant relaxation time, on HSE06's bands with spin–orbit coupling, as our own script fitted them to its levels and r²SCAN's", "program": "The DFT code and BoltzTraP2 26.3.1", "known_error": "In our only tests with gaps over 1 eV in r²SCAN, on three oxides and TiCoSb, whose gaps reach 2.2 eV, it fell short of all 14 measured coefficients, typically by a third."}, "notes": ["BoltzTraP2 interpolated the bands from 162 k-points that symmetry leaves distinct, and misses further points near the edges by about 2 meV.", "Each mass is that of one parabolic band with as many holes and the same conductivity or Seebeck coefficient.", "The values without an axis are for grains of all orientations side by side.", "While one sign of carrier conducts, the coefficient depends on how the relaxation time changes with energy, and not on its length. The second set of values has scattering in proportion to the density of states, which in doped crystals missed measurements by more, nearly always falling short, and sometimes had the wrong sign.", "Doping only moves the Fermi level in the static crystal's bands, which is crude at 10²¹ per cm³. Phonon drag and polarons are left out, and whether the crystal can be so doped or so heated isn't calculated.", "The remaining notes are on the crystal's structure and ground state.", "The gap in r²SCAN is typically 20 to 30% too narrow, by our tests."], "caution": "Some of these results are doubtful; see the notes after them.", "values": {"net_doping_per_cm3": [1e+18, 1e+19, 1e+20, 1e+21], "seebeck_coefficient_microvolt_per_K": {"300 K": [776, 578, 383, 201], "600 K": [868, 670, 472, 277], "900 K": [907, 709, 511, 313]}, "seebeck_coefficient_with_scattering_by_density_of_states_microvolt_per_K": {"300 K": [585, 387, 200, 97], "600 K": [758, 560, 365, 194], "900 K": [838, 640, 442, 254]}, "seebeck_coefficient_by_axis_microvolt_per_K": {"a": {"300 K": [768, 570, 376, 202], "600 K": [873, 675, 477, 283], "900 K": [914, 716, 518, 320]}, "c": {"300 K": [789, 591, 393, 201], "600 K": [860, 662, 464, 267], "900 K": [896, 698, 500, 302]}}, "conductivity_over_relaxation_time_1e18_per_ohm_m_s": {"300 K": [0.01, 0.099, 0.98, 9.3], "600 K": [0.0092, 0.092, 0.92, 9.1], "900 K": [0.0086, 0.086, 0.86, 8.5]}, "conductivity_over_relaxation_time_by_axis_1e18_per_ohm_m_s": {"a": {"300 K": [0.0091, 0.091, 0.89, 8.2], "600 K": [0.0084, 0.084, 0.84, 8.3], "900 K": [0.008, 0.08, 0.8, 8.0]}, "c": {"300 K": [0.012, 0.12, 1.2, 12], "600 K": [0.011, 0.11, 1.1, 11], "900 K": [0.0097, 0.097, 0.97, 9.5]}}, "fermi_level_below_the_valence_band_top_eV": {"300 K": [-0.15, -0.09, -0.03, 0.04], "600 K": [-0.37, -0.25, -0.14, -0.01], "900 K": [-0.62, -0.44, -0.26, -0.08]}, "conductivity_mass_in_electron_masses": {"300 K": [2.8, 2.8, 2.9, 3.0], "600 K": [3.1, 3.1, 3.1, 3.1], "900 K": [3.3, 3.3, 3.3, 3.3]}, "seebeck_mass_in_electron_masses": {"300 K": [8.9, 8.9, 9.1, 9.7], "600 K": [9.1, 9.1, 9.1, 9.1], "900 K": [8.2, 8.2, 8.2, 8.1]}, "highest_power_factor_over_relaxation_time_1e10_W_per_m_K2_s": {"300 K": 38, "600 K": 70, "900 K": 83}, "doping_at_that_power_factor_per_cm3": {"300 K": 1e+21, "600 K": 1e+21, "900 K": 1e+21}, "seebeck_coefficient_at_that_power_factor_microvolt_per_K": {"300 K": 201, "600 K": 277, "900 K": 313}, "gap_of_these_bands_eV": 5.65}, "structure": {"cell": {"a": 5.162, "c": 7.357}, "sites": [["Lu", "4b", 0, 0.5, 0.25], ["Al", "4c", 0, 0, 0], ["O", "4a", 0, 0, 0.25], ["O", "8h", 0.1855, 0.6855, 0]], "relaxed_in": "r²SCAN", "starting_structure": "a guess, made by putting other elements into another crystal's structure, and relaxing or resizing it with learned potentials"}, "ground_state": {"method": "r²SCAN", "program": "dft", "energy_above_hull_meV_per_atom": 100, "magnetic_order": "none"}, "notes_on_the_results": {"notes": ["The bands are r²SCAN's, corrected by a fit to HSE06's own levels at 54 k-points. Near the edges the fit misses a point that is left out of it by about 8 meV, on average.", "The bands have a gap of 5.65 eV, against a gap of 4.51 eV in r²SCAN with spin–orbit coupling.", "Within 0.3 eV of their top, the valence bands have maxima at Γ (one valley), at a point near k = (0.19, 0.19, 0) (4 valleys, 0.03 eV lower), at Γ (one valley, shared by 2 bands, 0.05 eV lower), at a point near k = (0.1, 0.1, 1) (one valley, 0.19 eV lower) and further off at other points. Here k is in the reciprocal axes of the conventional cell. Valleys with a barrier of under 15 meV between them count as one.", "The highest power factor is sought among the dopings of 10¹⁷ to 10²¹ per cm³ that give the coefficient the carriers' own sign, and leave the Fermi level within 0.5 eV of the gap. At 300, 600 and 900 K it is still rising at one of those limits.", "The remaining notes are on the crystal's structure and ground state.", "Another structure of this formula, one from the Materials Project in space group Pnma, lies 92 meV per atom below the crystal."]}, "run_times": {"this_property": ["r²SCAN+SOC single point with band energies, 2 runs (10 atoms, 5×5×5 k-mesh): 7 s (bands at 40 k-points) and 14 s (bands at 121 k-points) on 16 vCPUs (Intel Xeon).", "r²SCAN+SOC single point with band energies, 3 runs (10 atoms, 5×5×5 k-mesh): from 12 s (bands at 12 k-points) to 22 s (bands at 10 k-points) on 4 vCPUs (Intel Xeon), summing to 49 s.", "Gaussian-process model of a hybrid's correction to the bands, 4 runs: 1 s each on 4 vCPUs (AMD EPYC), summing to 4 s.", "HSE06+SOC single point with band energies, 3 runs (10 atoms, 75 k-points, light settings): from 46 s (bands at 12 k-points) to 1.8 min (bands at 18 k-points) on 16 vCPUs (Intel Xeon), summing to 3.7 min.", "BoltzTraP2, band interpolation and Boltzmann transport (10 atoms, 9 bands, 162 irreducible k-points): 7 s on 4 vCPUs (AMD EPYC).", "BoltzTraP2, band interpolation and search for valleys (10 atoms, 9 bands, 162 irreducible k-points): 3 s on 4 vCPUs (AMD EPYC).", "Together these used 68 vCPU-minutes."]}}